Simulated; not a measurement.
{"material": "amorphous SiO₂/largely crystalline HfO₂ with an oxide layer of 50% Ca and 50% Nb, at 3.6×10¹⁴ cations/cm²", "family": "thinner and thicker dipole layers between amorphous silica and largely crystalline hafnia", "design": {"dopant": "Ca", "codopant": "Nb", "share": 50, "cations": 4}, "added_cations_1e14_per_cm2": {"Ca": 1.81, "Nb": 1.81}, "method": "Learned potentials made this structure. NEP89 quenched the two films, and PET-MAD relaxed them, and then, with every mass set to 25 u, melted the middle of the stack at 5000 K, held it at 3200 K for 4.5 ps, cooled it to 1400 K in 9 ps and then to 100 K, and relaxed it. r²SCAN at 500 eV (PAW, Γ point, dipole correction) then relaxed it for up to 12 steps, towards 0.12 eV/Å. Atoms tagged 0 stayed where the potentials put them, and those tagged 2 moved as one body. The undoped stacks' and crystalline oxides' values were calculated beforehand in the DFT code, with the same PAW files. A threshold shift is the vacuum step of a blank, which is the same stack with a layer of HfO₂, less this stack's. The blank's layer has as many cations as this one. What HSE06 adds to the blank is taken from a blank with eight. No cell was tested for whether bonds still join the silica to the hafnia.", "check_against_measurements": "At this dose the method failed its check. With La, Al and Y, mean shifts from the blank were 0.165 V off, where predicting no shift gives 0.166, though the three came out in the measured order. From the stack with no layer, which wasn't the check's zero, they were 0.05 V off. The measured values were interpolated or scaled from other doses, and the other elements and quantities are unchecked at this one. No measured shift was compared for Ca. No measured shift was compared for Nb.", "limits": "There is no silicon channel, gate metal or fixed charge, and the layer was put at the interface by hand. The potentials have no explicit long-range electrostatics. PET-MAD's energies favour large dipoles more than r²SCAN's do, so it probably exaggerates differences between layers. The slab's free faces can set its gap. The melt's height is fixed by an assumed volume for each oxide, which the added thickness mostly repeats.", "note": "This is one small glass. Its step scatters from glass to glass by 0.6 to 1.2 V, depending on the layer, so only the mean of many is a prediction. A state's shares are as the DFT code divides it among the atoms, and another division would give other shares.", "zero_of_the_shifts": "The blank only adds HfO₂ to HfO₂, which should shift nothing, yet its vacuum step lies 0.21 ± 0.05 V from that of the stack with no layer, for an unknown cause. So the zero of these shifts is unsure by about that much, and those from the blank were mostly more negative than the measured ones.", "threshold_shift_of_all_cells_V": {"mean": -0.224, "standard_error": 0.067, "cells": 128, "mean_from_the_stack_with_no_layer": -0.011}, "r2SCAN": {"vacuum_step_hafnia_less_silica_eV": -1.891, "slab_gap_eV": 2.86, "highest_filled_state_shares": {"O": 0.95, "Si": 0.04, "Hf": 0.0, "Nb": 0.0, "Ca": 0.01}, "lowest_empty_state_shares": {"O": 0.31, "Si": 0.0, "Hf": 0.09, "Nb": 0.61, "Ca": 0.0}, "threshold_shift_V": 0.039, "largest_force_left_eV_per_angstrom": 0.116, "dopants": {"Ca": {"effective_coordination_number": 4.69, "oxygen_bond_angstrom": 2.41, "share_of_its_oxygens_on_Si": 0.6, "share_of_its_oxygens_on_Hf": 0.7}, "Nb": {"effective_coordination_number": 4.62, "oxygen_bond_angstrom": 1.909, "share_of_its_oxygens_on_Si": 0.2, "share_of_its_oxygens_on_Hf": 0.9}}, "Si_O_Si_bridges": 42, "oxygens_on_one_Si": 12, "O_O_bonds": 0}, "structure_from_the_learned_potentials": {"cell_angstrom": [10.5, 10.5, 28.0], "elements": "O O O O Si O Si O O O O O Si O O Si Si Si O Si Si O O O Si O Si O O Si O O O Si O O O O O Si Si O O Si O O O O O Si Si O O O O O O Si Si O Si O O O Si Si O O Si O O Si O O Hf Hf O O O O O O O O O Hf Hf O Hf O Hf Hf Hf Hf O O Hf O Hf O O O O O O O O Hf Hf O Hf Hf Hf O O O Hf O O O O O O Hf O Hf O O O O O O Hf Hf O O O Hf O O O O Hf Hf O Nb O O O Ca O O O Ca Nb", "tags": "10110000110111101011100100001110110111110001000101110100000011100101001011211212112221121211122221221211121222221122222121121111121221211112221211111111111", "positions_angstrom": [[4.483, 7.99, 10.328], [8.443, 6.073, 7.893], [8.062, 7.154, 12.419], [4.98, 10.326, 11.66], [9.724, 2.888, 8.375], [2.887, 0.908, 8.079], [4.263, 3.494, 7.047], [10.034, 6.24, 5.884], [0.167, 7.98, 12.109], [2.806, 8.838, 12.095], [4.219, 4.968, 6.38], [9.507, 6.513, 10.324], [3.674, 1.744, 9.238], [4.018, 5.415, 10.727], [3.358, 5.737, 13.348], [7.697, 0.242, 5.904], [2.989, 2.411, 12.14], [8.454, 5.959, 6.26], [7.093, 1.556, 11.238], [3.415, 4.765, 12.094], [6.748, 7.245, 13.374], [3.634, 6.554, 8.242], [2.22, 6.694, 6.078], [9.485, 0.373, 11.716], [1.938, 1.7, 6.993], [7.77, 4.581, 5.67], [6.352, 8.117, 6.164], [4.83, 7.526, 6.02], [7.557, 4.749, 10.13], [6.021, 0.486, 10.607], [9.008, 2.946, 12.19], [3.028, 2.708, 6.291], [8.927, 8.843, 9.067], [8.784, 5.404, 9.356], [8.655, 2.882, 7.187], [9.222, 1.929, 9.616], [5.428, 8.054, 12.806], [6.108, 5.784, 13.749], [2.93, 1.693, 10.688], [8.768, 1.734, 11.152], [7.491, 9.409, 8.548], [9.236, 10.458, 5.461], [0.541, 7.594, 7.978], [1.522, 8.263, 11.234], [6.641, 9.567, 5.432], [3.904, 3.24, 8.639], [10.012, 4.357, 9.009], [6.811, 9.773, 9.947], [6.643, 8.289, 7.747], [3.568, 6.723, 9.846], [9.588, 6.734, 11.914], [0.977, 9.268, 10.078], [7.672, 0.173, 7.539], [3.136, 10.012, 15.668], [0.144, 10.117, 7.746], [0.609, 8.67, 5.577], [5.844, 3.1, 6.876], [0.024, 8.908, 8.826], [0.727, 7.261, 6.378], [7.322, 1.73, 5.352], [4.53, 0.316, 15.874], [4.387, 3.375, 12.276], [2.064, 6.955, 10.437], [1.306, 0.767, 5.821], [0.179, 10.134, 6.115], [4.426, 8.8, 11.752], [0.671, 2.4, 7.794], [10.193, 5.527, 12.756], [3.73, 6.478, 6.644], [7.495, 7.1, 5.618], [5.17, 1.195, 9.451], [7.357, 3.101, 6.259], [7.562, 8.312, 17.427], [0.03, 1.59, 14.133], [7.382, 7.172, 22.22], [4.431, 6.039, 15.025], [9.7, 3.62, 17.36], [8.53, 1.922, 22.647], [1.863, 5.788, 18.314], [8.856, 3.673, 20.835], [4.731, 1.955, 18.99], [0.734, 0.332, 16.628], [3.28, 5.418, 22.645], [0.882, 3.669, 20.642], [0.843, 8.921, 22.6], [9.9, 0.406, 18.142], [0.861, 3.854, 18.492], [8.531, 8.92, 22.648], [8.189, 3.794, 18.547], [6.131, 3.674, 20.635], [7.124, 9.595, 15.874], [1.933, 1.735, 15.316], [6.391, 7.192, 18.421], [7.382, 3.672, 22.221], [3.286, 8.925, 22.644], [6.09, 8.923, 22.589], [4.722, 8.924, 21.114], [2.634, 3.211, 17.812], [9.974, 8.922, 21.125], [3.285, 1.922, 22.644], [8.202, 1.832, 19.202], [3.602, 3.672, 20.827], [6.48, 2.957, 17.606], [8.771, 4.394, 14.798], [9.975, 9.045, 18.976], [3.606, 7.172, 20.835], [2.892, 7.177, 15.868], [4.721, 1.924, 21.114], [7.385, 0.171, 22.221], [0.841, 1.923, 22.602], [9.973, 1.923, 21.126], [2.135, 3.67, 22.224], [6.516, 1.082, 18.504], [1.983, 8.425, 18.018], [8.854, 7.175, 20.829], [6.085, 5.423, 22.592], [2.135, 7.172, 22.225], [6.132, 7.17, 20.633], [0.884, 7.175, 20.641], [4.59, 5.257, 18.794], [3.605, 0.175, 20.828], [8.118, 0.384, 17.153], [7.433, 5.551, 18.009], [2.14, 0.172, 22.226], [3.932, 1.823, 16.058], [3.455, 7.046, 17.932], [0.222, 1.976, 19.034], [1.277, 3.522, 15.12], [4.443, 4.429, 16.088], [0.838, 5.426, 22.593], [5.22, 6.93, 16.762], [8.528, 5.425, 22.644], [4.719, 5.422, 21.116], [0.352, 7.236, 18.479], [6.089, 1.925, 22.588], [4.713, 8.32, 18.928], [9.937, 5.4, 19.063], [10.183, 3.798, 13.758], [7.23, 7.829, 14.8], [8.858, 0.172, 20.835], [0.884, 0.171, 20.645], [6.133, 0.171, 20.635], [1.564, 8.776, 15.991], [9.969, 5.425, 21.12], [0.764, 9.338, 14.226], [4.461, 3.569, 17.788], [5.5, 10.386, 17.166], [2.06, 3.8, 12.027], [2.652, 1.528, 13.417], [8.544, 6.223, 15.994], [5.636, 10.43, 14.766], [10.46, 7.499, 16.544], [8.459, 10.175, 14.447], [6.822, 4.022, 12.01], [9.97, 10.454, 13.528]]}, "structure_after_r2SCAN": {"cell_angstrom": [10.5, 10.5, 28.0], "elements": "O O O O Si O Si O O O O O Si O O Si Si Si O Si Si O O O Si O Si O O Si O O O Si O O O O O Si Si O O Si O O O O O Si Si O O O O O O Si Si O Si O O O Si Si O O Si O O Si O O Hf Hf O O O O O O O O O Hf Hf O Hf O Hf Hf Hf Hf O O Hf O Hf O O O O O O O O Hf Hf O Hf Hf Hf O O O Hf O O O O O O Hf O Hf O O O O O O Hf Hf O O O Hf O O O O Hf Hf O Nb O O O Ca O O O Ca Nb", "tags": "10110000110111101011100100001110110111110001000101110100000011100101001011211212112221121211122221221211121222221122222121121111121221211112221211111111111", "positions_angstrom": [[4.476, 8.006, 10.303], [8.443, 6.073, 7.893], [8.057, 7.185, 12.326], [4.972, 10.343, 11.632], [9.724, 2.888, 8.375], [2.887, 0.908, 8.079], [4.263, 3.494, 7.047], [10.034, 6.24, 5.884], [0.158, 8.015, 12.045], [2.8, 8.866, 12.071], [4.219, 4.968, 6.38], [9.549, 6.555, 10.252], [3.678, 1.744, 9.228], [4.029, 5.392, 10.62], [3.275, 5.849, 13.147], [7.697, 0.242, 5.904], [2.993, 2.445, 12.125], [8.454, 5.959, 6.26], [7.08, 1.559, 11.211], [3.392, 4.782, 11.975], [6.746, 7.28, 13.271], [3.634, 6.554, 8.242], [2.22, 6.694, 6.078], [9.438, 0.319, 11.584], [1.938, 1.7, 6.993], [7.77, 4.581, 5.67], [6.352, 8.117, 6.164], [4.83, 7.526, 6.02], [7.61, 4.785, 10.213], [6.012, 0.492, 10.576], [9.1, 2.91, 12.008], [3.028, 2.708, 6.291], [8.928, 8.851, 9.07], [8.792, 5.412, 9.355], [8.655, 2.882, 7.187], [9.182, 1.866, 9.516], [5.383, 8.066, 12.779], [6.099, 5.827, 13.654], [2.964, 1.686, 10.692], [8.738, 1.691, 11.036], [7.491, 9.409, 8.548], [9.236, 10.458, 5.461], [0.541, 7.594, 7.978], [1.529, 8.277, 11.207], [6.641, 9.567, 5.432], [3.904, 3.24, 8.639], [10.012, 4.357, 9.009], [6.815, 9.769, 9.952], [6.643, 8.289, 7.747], [3.567, 6.734, 9.824], [9.592, 6.782, 11.833], [1.014, 9.282, 10.044], [7.672, 0.173, 7.539], [3.012, 10.18, 15.545], [0.144, 10.117, 7.746], [0.609, 8.67, 5.577], [5.844, 3.1, 6.876], [0.024, 8.908, 8.826], [0.727, 7.261, 6.378], [7.322, 1.73, 5.352], [4.453, 0.403, 15.654], [4.366, 3.426, 12.265], [2.071, 6.958, 10.437], [1.306, 0.767, 5.821], [0.179, 10.134, 6.115], [4.404, 8.829, 11.71], [0.671, 2.4, 7.794], [10.211, 5.591, 12.688], [3.73, 6.478, 6.644], [7.495, 7.1, 5.618], [5.172, 1.174, 9.403], [7.357, 3.101, 6.259], [7.444, 8.51, 17.303], [0.05, 1.659, 14.0], [7.18, 7.308, 21.914], [4.354, 6.196, 14.783], [9.425, 3.856, 17.013], [8.328, 2.058, 22.342], [1.672, 5.853, 18.01], [8.654, 3.809, 20.529], [4.521, 2.063, 18.704], [0.608, 0.43, 16.448], [3.078, 5.554, 22.34], [0.68, 3.805, 20.336], [0.641, 9.057, 22.295], [9.74, 0.504, 17.897], [0.653, 3.99, 18.102], [8.33, 9.056, 22.342], [7.97, 3.934, 18.305], [5.929, 3.81, 20.329], [7.047, 9.678, 15.66], [1.876, 1.911, 15.338], [6.251, 7.339, 18.16], [7.181, 3.808, 21.916], [3.084, 9.061, 22.338], [5.888, 9.059, 22.283], [4.52, 9.06, 20.809], [2.374, 3.155, 17.373], [9.772, 9.058, 20.82], [3.083, 2.058, 22.338], [7.958, 1.995, 18.969], [3.4, 3.808, 20.521], [6.262, 3.091, 17.323], [8.524, 4.3, 14.327], [9.805, 9.144, 18.696], [3.404, 7.308, 20.529], [2.779, 7.314, 15.625], [4.52, 2.06, 20.808], [7.183, 0.307, 21.915], [0.639, 2.059, 22.297], [9.771, 2.059, 20.821], [1.933, 3.806, 21.919], [6.329, 1.209, 18.235], [1.822, 8.491, 17.801], [8.653, 7.311, 20.524], [5.883, 5.559, 22.286], [1.933, 7.308, 21.92], [5.93, 7.306, 20.327], [0.682, 7.311, 20.335], [4.354, 5.295, 18.486], [3.403, 0.311, 20.522], [7.985, 0.536, 16.916], [7.225, 5.669, 17.717], [1.938, 0.308, 21.92], [3.978, 1.952, 15.866], [3.302, 7.123, 17.683], [-0.043, 2.163, 18.705], [1.093, 3.661, 15.058], [4.242, 4.572, 15.814], [0.636, 5.562, 22.287], [5.092, 7.068, 16.522], [8.326, 5.561, 22.338], [4.517, 5.558, 20.811], [0.17, 7.345, 18.19], [5.887, 2.061, 22.282], [4.527, 8.432, 18.646], [9.732, 5.528, 18.763], [10.155, 3.801, 13.554], [7.23, 7.868, 14.692], [8.656, 0.308, 20.529], [0.682, 0.307, 20.34], [5.931, 0.307, 20.329], [1.465, 8.874, 15.78], [9.767, 5.561, 20.814], [0.751, 9.413, 14.008], [4.26, 3.615, 17.456], [5.395, 10.44, 16.942], [2.038, 3.814, 11.937], [2.627, 1.638, 13.438], [8.49, 6.045, 15.707], [5.538, 10.476, 14.542], [10.326, 7.586, 16.257], [8.431, 10.25, 14.309], [6.992, 4.049, 12.198], [9.95, 10.544, 13.394]]}, "run_times": ["melt and quench of 2 cells with the learned potential PET-MAD, 64 runs (155 atoms): 2,238 to 5,243 s each on 4 vCPUs (AMD EPYC, Intel Xeon).", "r²SCAN relaxation, 128 runs (155 atoms): 98 to 640 s each on 16 vCPUs (AMD EPYC, Intel Xeon).", "HSE06 single point, 4 runs (155 atoms): 400 to 647 s each on 16 vCPUs (AMD EPYC)."]}